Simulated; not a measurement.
{"formula": "MgFeCrO4", "space_group": "Imma", "property": "surface energy and band edges", "of": {"face": "(1 1 0)", "terminations": ["half a plane of Mg, with 2 O at 0.96 Å beneath it as cut", "half a plane of Mg, with 2 O at 0.96 Å beneath it as cut"]}, "method": {"name": "r²SCAN+U (U = 2.5 eV on Fe and 1 eV on Cr) on a slab, with HSE06 for the band edges that are marked so", "program": "dft", "known_error": "Magnets with a gap are untested, and on ten faces of other crystals ionisation energies were on average 0.8 eV too low in r²SCAN and 0.4 eV off in HSE06, and up to 1.7 and 1.1 too low. No slab in those tests had a U."}, "notes": ["The slab was started in the crystal's magnetic order, and no other was tried at the face.", "The band edges are the crystal's own, and leave out the face's states in the gap, which either side may hold.", "The moments are sizes, for each element's outermost atoms, however deep those lie. Each is within a sphere whose radius is about 0.4 of its atom's shortest bond, so a change in that bond at the face changes the value by that alone.", "The cut leaves half of one plane on each side, and a face that ends in a whole plane can have very different values.", "The slab's two sides end in the same planes, but their atoms may lie differently, so its energy and stress are their means, and any pair of numbers has one for each.", "With a U, the d or f electrons at a face may have several states, and no other was sought.", "The slab is bare and stoichiometric. A learned potential (PET-OMat) chose its cut and starting positions, from which r²SCAN+U relaxed it, with its middle held. A reconstruction may have been missed.", "The remaining notes are on the crystal's structure and ground state.", "In our tests on oxides, the gap in r²SCAN with a U missed measured ones by 0.5 eV on average, and was about as often too wide as too narrow.", "r²SCAN+U can choose the wrong magnetic order, or give one to a crystal that really has none."], "caution": "Some of these results are doubtful; see the notes after them.", "structure": {"cell": {"a": 5.944, "b": 5.956, "c": 8.386}, "sites": [["Mg", "4e", 0, 0.25, 0.6267], ["Fe", "4c", 0.25, 0.25, 0.25], ["Cr", "4a", 0, 0, 0], ["O", "8h", 0, 0.0192, 0.2378], ["O", "8i", 0.2257, 0.25, 0.0076]], "relaxed_in": "r²SCAN+U (U = 2.5 eV on Fe and 1 eV on Cr)", "starting_structure": "a calculated one from the Materials Project", "slab": {"atoms": 140, "thickness_A": 21.0, "surface_cell": {"a": 5.94, "b": 11.88, "gamma": 90.2}}}, "values": {"mean_surface_energy_J_per_m2": 1.39, "ionisation_energy_eV": [4.93, 5.11], "electron_affinity_eV": [3.29, 3.47], "ionisation_energy_hse06_eV": [5.76, 5.96], "electron_affinity_hse06_eV": [3.02, 3.22], "filled_surface_states_above_valence_top_eV": 0.19, "mean_tensile_surface_stress_averaged_over_directions_N_per_m": 1.7, "outer_atoms_move_out_from_slab_middle_A": [{"Mg": -1.19}, {"Mg": -0.84}], "moment_within_spheres_of_topmost_atoms_μB": [{"Fe": 3.85, "Cr": 2.37}, {"Fe": 3.82, "Cr": 2.34}], "their_moment_within_spheres_in_the_crystal_μB": [{"Fe": 4.01, "Cr": 2.45}, {"Fe": 4.01, "Cr": 2.45}]}, "ground_state": {"method": "r²SCAN+U", "program": "dft", "energy_above_hull_meV_per_atom": 21, "magnetic_order": "ferrimagnetic"}, "notes_on_the_results": {"notes": ["Relaxing forms new Mg–O bonds of 2.02 Å in place of severed ones.", "It moves Mg atoms by up to 1.9 Å, so the values are of a face that has rearranged, and may no longer end as it was cut.", "The cut breaks 5.7 Cr–O (2.01 Å), 5.7 Fe–O (2.03 Å) and 5.7 Mg–O (1.96 to 1.98 Å) bonds per nm², for the two new faces together.", "Another cut of this face gives 1.48 J/m²."]}, "run_times": {"this_property": ["The learned potential PET-OMat, first guess at the structure, which DFT may not use (14 atoms): 8 s on 4 vCPUs (AMD EPYC).", "The learned potential PET-OMat, screening and relaxations of candidate slabs, 3 runs (at most 96 atoms): from 3.1 min (1 face) to 9.8 min (12 faces) on 16 vCPUs (AMD EPYC), summing to 16 min.", "r²SCAN+U single point, 17 runs (spin-polarised): from 88 s (84 atoms, 4 k-points, cell with vacuum) to 38 min (140 atoms, 50 k-points, cell with vacuum) on 16 vCPUs (Intel Xeon), summing to 2.2 h.", "r²SCAN+U single point, 3 runs (14 atoms, spin-polarised): from 20 s (80 k-points) to 12 min (1,600 k-points) on 4 vCPUs (Intel Xeon), summing to 13 min.", "r²SCAN+U single point (140 atoms, 50 k-points, spin-polarised, cell with vacuum): 80 min on 32 vCPUs (Intel Xeon).", "r²SCAN+U single point, 3 runs (28 atoms, spin-polarised): from 16 s (54 k-points) to 95 s (105 k-points) on 4 vCPUs, summing to 2.5 min.", "r²SCAN+U single point, 5 runs (spin-polarised): from 17 s (28 atoms, 48 k-points) to 2.3 min (84 atoms, 8 k-points, cell with vacuum) on 16 vCPUs (AMD EPYC), summing to 7.2 min.", "r²SCAN+U single point (14 atoms, 1,400 k-points, spin-polarised): 5 s on one H100 GPU.", "r²SCAN+U relaxation in a fixed cell, 3 runs (84 atoms, spin-polarised, cell with vacuum): from 75 s (4 k-points, 5 steps) to 1.9 min (6 k-points, 5 steps) on 16 vCPUs (AMD EPYC), summing to 4.5 min.", "r²SCAN+U relaxation in a fixed cell (84 atoms, 6 k-points, spin-polarised, cell with vacuum, 5 steps): 7 s on one H100 GPU.", "r²SCAN+U relaxation in a fixed cell, 4 runs (140 atoms, spin-polarised, cell with vacuum): from 3.3 min (4 k-points, 4 steps) to 12 min (12 k-points, 6 steps) on 16 vCPUs (Intel Xeon), summing to 26 min.", "r²SCAN+U single point with band energies, 4 runs (140 atoms, spin-polarised, cell with vacuum): from 8.8 min (9 k-points, bands at 16 k-points) to 18 min (8 k-points, bands at 22 k-points) on 16 vCPUs (Intel Xeon), summing to 52 min.", "r²SCAN+U single point with band energies (14 atoms, 48 k-points, bands at 1 k-point, spin-polarised): 13 s on 4 vCPUs (Intel Xeon).", "HSE06 single point with band energies (14 atoms, 48 k-points, bands at 1 k-point, spin-polarised): 46 s on 16 vCPUs (Intel Xeon).", "HSE06 single point, 4 runs (84 atoms, spin-polarised, cell with vacuum): from 6.7 min (4 k-points) to 18 min (6 k-points) on 16 vCPUs (Intel Xeon), summing to 54 min.", "Together these used 122 vCPU-hours and 12 s of an H100.", "These runs were for 6 cuts of its faces together."]}}